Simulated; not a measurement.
{"formula": "C8H15B9O2Ru", "space_group": "P2_1", "property": "Bader charges", "method": {"name": "r²SCAN+rVV10, with Bader's analysis of the density", "program": "our DFT code", "known_error": "In our tests on over 100 crystals, our DFT code's and VASP's mean charges of an element differed by 0.01 e in the median, and by about 0.3 e at most, in perchlorates, where our DFT code's match a calculation with all the electrons."}, "notes": ["Sites are numbered by element in the order of the structure's list, and are given only where an element's atoms differ by 0.05 e or more.", "A Bader charge is not an oxidation state: in a salt it's usually smaller, and in an alloy it also counts how the atoms share the space.", "Our own script averages the atoms' charges, and gives any maximum of the density on a bond between two like atoms of a non-metal or metalloid to those atoms.", "The remaining notes are on the crystal's structure and ground state.", "In a crystal of molecules, the gap in r²SCAN+rVV10 was typically 35 to 45% narrower than by G₀W₀ in our tests."], "structure": {"cell": {"a": 7.035, "b": 10.89, "c": 8.454, "beta": 95.47}, "sites": [["Ru", "2a", 0.2352, -0.0017, 0.4551], ["H", "2a", 0.0325, 0.6846, 0.8602], ["H", "2a", 0.0332, 0.6964, 0.5186], ["H", "2a", 0.0751, 0.3394, 0.6754], ["H", "2a", 0.0817, 0.3902, 1.0024], ["H", "2a", 0.1537, 0.6663, 0.1386], ["H", "2a", 0.1682, 0.581, 0.7557], ["H", "2a", 0.193, 0.096, 0.9522], ["H", "2a", 0.31, 0.256, 0.5095], ["H", "2a", 0.3107, 0.8225, 0.8828], ["H", "2a", 0.3182, 0.2477, 0.1675], ["H", "2a", 0.3497, 0.7306, 0.4461], ["H", "2a", 0.3721, 0.4656, 0.6177], ["H", "2a", 0.4075, 0.5119, 0.9507], ["H", "2a", 0.4258, 0.2425, 0.8286], ["H", "2a", 0.5163, 0.2029, 0.2994], ["B", "2a", 0.0672, 0.8944, 0.0758], ["B", "2a", 0.0767, 0.8661, 0.2838], ["B", "2a", 0.2026, 0.7696, 0.1632], ["B", "2a", 0.2287, 0.0136, 0.0416], ["B", "2a", 0.2953, 0.8599, 0.013], ["B", "2a", 0.3152, 0.8126, 0.3542], ["B", "2a", 0.4478, 0.8137, 0.1825], ["B", "2a", 0.4629, 0.9654, 0.1065], ["B", "2a", 0.4774, 0.9382, 0.3149], ["C", "2a", 0.0248, 0.6165, 0.7647], ["C", "2a", 0.0561, 0.9634, 0.6012], ["C", "2a", 0.0601, 0.1691, 0.3929], ["C", "2a", 0.1064, 0.0096, 0.2066], ["C", "2a", 0.2511, 0.2028, 0.4083], ["C", "2a", 0.3371, 0.0508, 0.2246], ["C", "2a", 0.3651, 0.186, 0.266], ["C", "2a", 0.4258, 0.0061, 0.6282], ["O", "2a", 0.0546, 0.4419, 0.312], ["O", "2a", 0.4529, 0.5006, 0.2721]], "relaxed_in": "r²SCAN+rVV10", "starting_structure": "a measured one from the Crystallography Open Database"}, "values": {"mean_charges_e": {"Ru": 0.77, "H": -0.33, "B": 0.79, "C": -0.07, "O": -1.18}, "charges_of_unlike_sites_e": {"H1": 0.07, "H2": 0.11, "H3": -0.62, "H4": -0.59, "H5": -0.6, "H6": 0.07, "H7": -0.59, "H8": 0.11, "H9": -0.62, "H10": 0.07, "H11": -0.64, "H12": -0.62, "H13": -0.59, "H14": -0.61, "H15": 0.06, "B1": 0.94, "B2": 0.87, "B3": 0.6, "B4": 1.09, "B5": 0.63, "B6": 0.55, "B7": 0.6, "B8": 0.95, "B9": 0.86, "C1": 0.05, "C2": 1.02, "C3": -0.12, "C4": -1.22, "C5": -0.11, "C6": -1.23, "C7": 0.05, "C8": 1.04}, "mean_basin_volumes_Å3": {"Ru": 13.8, "H": 9.4, "B": 6.0, "C": 9.3, "O": 19.1}}, "ground_state": {"method": "r²SCAN+rVV10", "program": "our DFT code", "energy_above_hull_meV_per_atom": 295, "magnetic_order": "none"}, "notes_on_the_results": {"notes": ["The remaining notes are on the crystal's structure and ground state.", "Its volume ends 6% smaller than in the measured structure from which it began. The calculation leaves out thermal and zero-point expansion."]}, "run_times": {"this_property": ["Our DFT code, r²SCAN+rVV10 single point with Bader charges (70 atoms, 72 k-points): 87 s on 16 vCPUs (Intel Xeon)."]}}